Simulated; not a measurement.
{"formula": "BaLa2CrO5", "space_group": "Immm", "property": "electric field gradients and quadrupole couplings", "method": {"name": "r²SCAN+U (U = 1 eV on Cr)", "program": "dft", "known_error": "In our tests on 74 crystals, none a known magnet or with a U, 83 quadrupole couplings lay typically 10% from the measured ones, but small ones can be far off, and in four salts with nearly degenerate d orbitals Fe's Mössbauer splittings were mostly 1.6 to 3 times too large."}, "notes": ["The gradients are for atoms at rest. Vzz is the tensor's principal value of largest size. A coupling is the size of eQVzz/h, for the isotope's tabulated quadrupole moment Q (Stone, IAEA, INDC(NDS)-0833, 2021). A site's number counts its element's sites in the structure's order.", "The gradients are those of the magnetic state, whose order, uneven filling of the orbitals or slight distortion can give a site a gradient or an asymmetry that the structure's symmetry forbids. Where it makes a site's atoms differ, the largest is given. An NQR line leaves out the hyperfine field of that order, which would split it.", "The remaining notes are on the crystal's structure and ground state.", "In our tests on oxides, the gap in r²SCAN with a U missed measured ones by 0.5 eV on average, and was about as often too wide as too narrow.", "r²SCAN+U can choose the wrong magnetic order, or give one to a crystal that really has none."], "caution": "Some of these results are doubtful; see the notes after them.", "structure": {"cell": {"a": 3.87, "b": 6.067, "c": 12.182}, "sites": [["Ba", "2a", 0, 0, 0], ["La", "4j", 0.5, 0, 0.2956], ["Cr", "2c", 0.5, 0.5, 0], ["O", "2d", 0.5, 0, 0.5], ["O", "8l", 0, 0.2446, 0.3545]], "relaxed_in": "r²SCAN+U (U = 1 eV on Cr)", "starting_structure": "a guess, made by putting other elements into a structure that a learned potential had relaxed, and scaling its cell"}, "values": {"sites": {"Ba": {"Vzz_1e21_V_per_m2": -7.35, "asymmetry": 0.73, "isotope": "137Ba", "quadrupole_coupling_size_MHz": 42.0, "highest_NQR_line_MHz": 22.7}, "La": {"Vzz_1e21_V_per_m2": -9.07, "asymmetry": 0.84, "Vzz_axis": "along c (towards a neighbouring O)", "isotope": "139La", "quadrupole_coupling_size_MHz": 45.2, "highest_NQR_line_MHz": 8.95}, "Cr": {"Vzz_1e21_V_per_m2": 1.88, "asymmetry": 0.65, "isotope": "53Cr", "quadrupole_coupling_size_MHz": 6.83, "highest_NQR_line_MHz": 3.65}, "O1": {"Vzz_1e21_V_per_m2": 2.97, "asymmetry": 0.47, "isotope": "17O", "quadrupole_coupling_size_MHz": 1.84, "highest_NQR_line_MHz": 0.531}, "O2": {"Vzz_1e21_V_per_m2": -1.06, "asymmetry": 0.62, "isotope": "17O", "quadrupole_coupling_size_MHz": 0.656, "highest_NQR_line_MHz": 0.185}}}, "ground_state": {"method": "r²SCAN+U", "program": "dft", "energy_above_hull_meV_per_atom": 112, "magnetic_order": "antiferromagnetic"}, "notes_on_the_results": {"notes": ["Where the asymmetry is near 1, Vzz's sign and axis say little.", "The remaining notes are on the crystal's structure and ground state.", "The lowest calculated mixture of competing phases rests on the fitted energy of Cr, with which that metal's compounds are usually off by 0.1 eV for each of its atoms, and seldom by over 0.3. Alloys and other metal-rich compounds of Cr are left out in r²SCAN+U, and one of them might lower the mixture.", "The electrons with a U may settle in several states, and this is the lowest that a search found in this cell."]}, "run_times": {"this_property": ["r²SCAN+U single point with electric field gradients (18 atoms, 135 k-points, spin-polarised): 17 s on 16 vCPUs (AMD EPYC)."]}}